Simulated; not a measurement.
{"formula": "IrSbBr6", "space_group": "C2", "property": "band gap", "method": {"name": "HSE06, without phonons or spin–orbit coupling, but for the values that name the coupling", "program": "dft", "known_error": "In our tests on nine compounds of Pd, Pt or Ir without moments, none an oxide, fluoride or chloride, HSE06 missed the measured gap by 0.3 eV on average, either way."}, "notes": ["In our tests on eight semiconductors of Ru or Ir, HSE06's gaps were 0.3 eV wider than measured on average, and r²SCAN's were the nearer in six.", "HSE06's band edges were sought on its k-mesh, at points where the ground state's bands lie at or near their edges, and where its own levels pointed to a narrower gap. So a place that symmetry doesn't fix is usually taken from those bands, and is only rough.", "The change that spin–orbit coupling makes to the gap is from HSE06 made self-consistent with it.", "Coordinates of k are in the reciprocal axes of the conventional cell."], "values": {"band_gap_eV": 2.23, "gap_type": "indirect", "valence_top_at": "zone-boundary point k = (0, 0, 0.5)", "conduction_bottom_at": "zone-boundary point k = (0, 1, 0.5)", "least_direct_gap_eV": 2.46, "least_direct_gap_at": "near k = (0, 0.65, 0.49)", "band_gap_with_spin_orbit_eV": 2.22, "least_direct_gap_with_spin_orbit_eV": 2.3}, "structure": {"cell": {"a": 6.722, "b": 11.672, "c": 6.533, "beta": 109.68}, "sites": [["Ir", "2a", 0, 0, 0], ["Sb", "2a", 0, 0.3326, 0], ["Br", "4c", 0.225, 1.0021, 0.7638], ["Br", "4c", 0.2303, 0.1475, 0.2476], ["Br", "4c", 0.2256, 0.85, 0.2438]], "relaxed_in": "r²SCAN+rVV10", "starting_structure": "a calculated one from the Open Quantum Materials Database"}, "ground_state": {"method": "r²SCAN+rVV10", "program": "dft", "energy_above_hull_meV_per_atom": 41, "band_gap_eV": 1.44, "band_gap_with_spin_orbit_eV": 1.38, "magnetic_order": "none"}, "run_times": {"this_property": ["HSE06 single point with band energies, 2 runs (8 atoms): 14 s (3×3×3 k-mesh, bands at 4 k-points) and 34 s (4×4×4 k-mesh, bands at 3 k-points) on 16 vCPUs (Intel Xeon).", "HSE06+SOC single point with band energies (8 atoms, 3×3×3 k-mesh, bands at 4 k-points): 1.9 min on 16 vCPUs (Intel Xeon).", "Together these used 43 vCPU-minutes."]}}